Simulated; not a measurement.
{"formula": "Nb2O2(SO4)3", "space_group": "Pna2_1", "property": "elastic stiffness", "method": {"name": "r²SCAN, from the stresses under strains of about 1% with the atoms relaxed, at 0 K", "program": "dft", "known_error": "In our tests of r²SCAN on semiconductors and insulators without moments, the bulk modulus was typically 6% from the measured one (167 crystals), and the shear modulus 4%, mostly too high (57)."}, "notes": ["The constants are the independent ones, in Voigt's notation, with x along a and y in the plane of a and b.", "The first three moduli are a polycrystal's, as Hill's means of Reuss's and Voigt's bounds, and they give the sound speeds and the Debye temperature. The hydrostatic bulk modulus is a single crystal's, in the limit of zero pressure. The minimum conductivity is Cahill's estimate of what vibrations alone would carry in the same solid fully disordered, at high temperature, and isn't the crystal's.", "An elastically stable crystal can still have unstable vibrations.", "The remaining notes are on the crystal's structure and ground state.", "In a wide-gap oxide of Ti, V, Nb, Ta, Mo or W, the gap in r²SCAN is typically 0 to 15% below the measured edge of absorption, by our tests."], "structure": {"cell": {"a": 9.964, "b": 11.889, "c": 8.686}, "sites": [["Nb", "4a", 0.0646, 0.1242, 0], ["Nb", "4a", 0.1193, 0.6205, 0.0459], ["S", "4a", 0.0542, 0.1392, 0.4323], ["S", "4a", 0.1675, 0.496, 0.6546], ["S", "4a", 0.2413, 0.3562, 0.1101], ["O", "4a", 0.0074, 0.0389, 0.5185], ["O", "4a", 0.0386, 0.7667, 0.9661], ["O", "4a", 0.0533, 0.4615, 0.5463], ["O", "4a", 0.0581, 0.1161, 0.2694], ["O", "4a", 0.0691, 0.1312, 0.8069], ["O", "4a", 0.1141, 0.5739, 0.7689], ["O", "4a", 0.1234, 0.6497, 0.2348], ["O", "4a", 0.1282, 0.8218, 0.5386], ["O", "4a", 0.137, 0.281, 0.0421], ["O", "4a", 0.1869, 0.1733, 0.4917], ["O", "4a", 0.2121, 0.4693, 0.0445], ["O", "4a", 0.2368, 0.3996, 0.7109], ["O", "4a", 0.2425, 0.3546, 0.2736], ["O", "4a", 0.2459, 0.0627, 0.0427]], "relaxed_in": "r²SCAN", "starting_structure": "a measured one from the Crystallography Open Database"}, "values": {"bulk_modulus_GPa": 41.3, "shear_modulus_GPa": 23.8, "young_modulus_GPa": 59.8, "poisson_ratio": 0.26, "elastically_stable": true, "elastic_constants_GPa": {"C11": 100, "C12": 54.8, "C13": 10.7, "C22": 105, "C23": 17.9, "C33": 47.7, "C44": 14.4, "C55": 20.1, "C66": 37.0}, "density_g_per_cm3": 3.27, "hydrostatic_bulk_modulus_GPa": 36.0, "bulk_modulus_bounds_GPa": [36.0, 46.6], "shear_modulus_bounds_GPa": [21.9, 25.6], "universal_anisotropy_index": 1.1, "bulk_over_shear_modulus": 1.74, "young_moduli_along_x_y_z_GPa": [71.6, 71.7, 44.6], "linear_compressibilities_along_x_y_z_per_TPa": [6.32, 3.1, 18.4], "longitudinal_sound_speed_km_per_s": 4.73, "transverse_sound_speed_km_per_s": 2.7, "mean_sound_speed_km_per_s": 3.0, "debye_temperature_K": 374, "minimum_lattice_thermal_conductivity_W_per_m_K": 0.99}, "ground_state": {"method": "r²SCAN", "program": "dft", "energy_above_hull_meV_per_atom": 0, "magnetic_order": "none"}, "run_times": {"this_property": ["r²SCAN relaxation in a fixed cell for the elastic constants, 7 runs (76 atoms, 24 k-points): from 66 s (4 steps) to 2.8 min (7 steps) on 16 vCPUs (AMD EPYC), summing to 14 min."]}}